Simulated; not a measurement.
{"series": "on AlN(10-10), with one NH₂ on each top Al and one H on each top N: first AlL₃ binds at N–H and loses L as HL; and in this step NH₃ replaces the grafted group's L with NH₂, releasing HL", "what_changes": "the ligand L", "about": "These values are gathered from the members' own records, and the series may have further members that aren't given here. A pair of members is compared in the methods that have both. The methods disagree on it if two put it in opposite orders, each by more than any stated margin, and it's otherwise too close to tell if one is within that margin. Signs are counted likewise. A percentage is null where the mean size is within the margin. Agreement between methods doesn't show that they're right.", "quantities": [{"quantity": "the barrier from the lowest earlier minimum on the surface to the saddle, in eV", "methods_and_checks": ["Plane-wave PAW DFT on slabs in the DFT code, with no zero-point terms. A learned potential proposed the structures, r²SCAN+rVV10 converged them, and any other method is a single point on those. This sort of step missed our check against measurements. Against 4 measured apparent activation energies, of silanes with silica's OH and of water with Al–CH₃, with zero-point terms added, r²SCAN+rVV10 was off by 0.27 eV on average (31% of their mean size), and too low in 2. On the same structures the error was 0.26 eV (30%) in HSE06-D3(BJ), 0.28 eV (33%) in rev-vdW-DF2, 0.48 eV (56%) in RPBE. Of 5 differences over 0.3 eV between those cases, r²SCAN+rVV10 had the right sign in 3, and was off by 0.45 eV (55%) on average. One reference was measured in supercritical CO₂, and one is our slope through two measured rates. No barrier of a metal precursor, or on a nitride, was checked. As a rough test of energies, one molecule's ligand exchanges in r²SCAN+rVV10 released this share of a whole cycle's measured heat, which includes the film's condensation: 72% for Al₂O₃. RPBE has no dispersion term, so can put a state that dispersion binds, as it does a large adsorbed molecule, far too high. The methods' agreement is therefore also counted without it."], "members": [{"member": "Cl", "note": "Its own record lists a doubt.", "r²SCAN+rVV10": 0.87, "HSE06-D3(BJ)": 0.91, "rev-vdW-DF2": 0.81, "RPBE": 0.85, "ωB97M-V": 0.89}, {"member": "Et", "note": "Its own record lists a doubt.", "r²SCAN+rVV10": 1.39, "HSE06-D3(BJ)": 1.51, "rev-vdW-DF2": 1.36, "RPBE": 1.07, "ωB97M-V": 1.6}, {"member": "Me", "note": "Its own record lists a doubt.", "r²SCAN+rVV10": 1.6, "HSE06-D3(BJ)": 1.72, "rev-vdW-DF2": 1.54, "RPBE": 1.15, "ωB97M-V": 1.82}], "agreement": {"margin": 0.03, "all methods but RPBE": {"on_each_member's_sign": {"agree": 3, "disagree": 0}, "on_each_pair's_order": {"agree": 3, "disagree": 0}}, "all methods": {"on_each_member's_sign": {"agree": 3, "disagree": 0}, "on_each_pair's_order": {"agree": 3, "disagree": 0}}, "HSE06-D3(BJ) against r²SCAN+rVV10": {"on_each_member's_sign": {"agree": 3, "disagree": 0}, "on_each_pair's_order": {"agree": 3, "disagree": 0}, "mean_difference": 0.0933, "mean_absolute_difference_as_percent_of_the_mean_size": 7.3, "mean_absolute_difference_in_changes_between_members_as_percent_of_their_mean_size": 11.0}, "rev-vdW-DF2 against r²SCAN+rVV10": {"on_each_member's_sign": {"agree": 3, "disagree": 0}, "on_each_pair's_order": {"agree": 3, "disagree": 0}, "mean_difference": -0.05, "mean_absolute_difference_as_percent_of_the_mean_size": 3.9, "mean_absolute_difference_in_changes_between_members_as_percent_of_their_mean_size": 4.1}, "ωB97M-V against r²SCAN+rVV10": {"on_each_member's_sign": {"agree": 3, "disagree": 0}, "on_each_pair's_order": {"agree": 3, "disagree": 0}, "mean_difference": 0.15, "mean_absolute_difference_as_percent_of_the_mean_size": 11.7, "mean_absolute_difference_in_changes_between_members_as_percent_of_their_mean_size": 27.4}, "RPBE against r²SCAN+rVV10": {"on_each_member's_sign": {"agree": 3, "disagree": 0}, "on_each_pair's_order": {"agree": 3, "disagree": 0}, "mean_difference": -0.263, "mean_absolute_difference_as_percent_of_the_mean_size": 20.5, "mean_absolute_difference_in_changes_between_members_as_percent_of_their_mean_size": 58.9}}}, {"quantity": "the largest rise on the whole way from the reactants to the products, any desorption included, in eV", "methods_and_checks": ["Plane-wave PAW DFT on slabs in the DFT code, with no zero-point terms. A learned potential proposed the structures, r²SCAN+rVV10 converged them, and any other method is a single point on those. This sort of step missed our check against measurements. Against 4 measured apparent activation energies, of silanes with silica's OH and of water with Al–CH₃, with zero-point terms added, r²SCAN+rVV10 was off by 0.27 eV on average (31% of their mean size), and too low in 2. On the same structures the error was 0.26 eV (30%) in HSE06-D3(BJ), 0.28 eV (33%) in rev-vdW-DF2, 0.48 eV (56%) in RPBE. Of 5 differences over 0.3 eV between those cases, r²SCAN+rVV10 had the right sign in 3, and was off by 0.45 eV (55%) on average. One reference was measured in supercritical CO₂, and one is our slope through two measured rates. No barrier of a metal precursor, or on a nitride, was checked. As a rough test of energies, one molecule's ligand exchanges in r²SCAN+rVV10 released this share of a whole cycle's measured heat, which includes the film's condensation: 72% for Al₂O₃. RPBE has no dispersion term, so can put a state that dispersion binds, as it does a large adsorbed molecule, far too high. The methods' agreement is therefore also counted without it."], "members": [{"member": "Cl", "note": "Its own record lists a doubt.", "r²SCAN+rVV10": 1.57, "HSE06-D3(BJ)": 1.64, "rev-vdW-DF2": 1.46, "RPBE": 1.03, "ωB97M-V": 1.53}, {"member": "Et", "note": "Its own record lists a doubt.", "r²SCAN+rVV10": 1.39, "HSE06-D3(BJ)": 1.51, "rev-vdW-DF2": 1.36, "RPBE": 1.07, "ωB97M-V": 1.6}, {"member": "Me", "note": "Its own record lists a doubt.", "r²SCAN+rVV10": 1.6, "HSE06-D3(BJ)": 1.72, "rev-vdW-DF2": 1.54, "RPBE": 1.15, "ωB97M-V": 1.82}], "agreement": {"margin": 0.03, "all methods but RPBE": {"on_each_member's_sign": {"agree": 3, "disagree": 0}, "on_each_pair's_order": {"agree": 1, "disagree": 1, "too_close_to_tell": 1}}, "all methods": {"on_each_member's_sign": {"agree": 3, "disagree": 0}, "on_each_pair's_order": {"agree": 1, "disagree": 1, "too_close_to_tell": 1}}, "HSE06-D3(BJ) against r²SCAN+rVV10": {"on_each_member's_sign": {"agree": 3, "disagree": 0}, "on_each_pair's_order": {"agree": 2, "disagree": 0, "too_close_to_tell": 1}, "mean_difference": 0.103, "mean_absolute_difference_as_percent_of_the_mean_size": 6.8, "mean_absolute_difference_in_changes_between_members_as_percent_of_their_mean_size": 23.8}, "rev-vdW-DF2 against r²SCAN+rVV10": {"on_each_member's_sign": {"agree": 3, "disagree": 0}, "on_each_pair's_order": {"agree": 2, "disagree": 0, "too_close_to_tell": 1}, "mean_difference": -0.0667, "mean_absolute_difference_as_percent_of_the_mean_size": 4.4, "mean_absolute_difference_in_changes_between_members_as_percent_of_their_mean_size": 38.1}, "ωB97M-V against r²SCAN+rVV10": {"on_each_member's_sign": {"agree": 3, "disagree": 0}, "on_each_pair's_order": {"agree": 1, "disagree": 1, "too_close_to_tell": 1}, "mean_difference": 0.13, "mean_absolute_difference_as_percent_of_the_mean_size": 10.3, "mean_absolute_difference_in_changes_between_members_as_percent_of_their_mean_size": 123.8}, "RPBE against r²SCAN+rVV10": {"on_each_member's_sign": {"agree": 3, "disagree": 0}, "on_each_pair's_order": {"agree": 1, "disagree": 1, "too_close_to_tell": 1}, "mean_difference": -0.437, "mean_absolute_difference_as_percent_of_the_mean_size": 28.7, "mean_absolute_difference_in_changes_between_members_as_percent_of_their_mean_size": 104.8}}}, {"quantity": "the saddle's energy from the gas, in eV", "methods_and_checks": ["Plane-wave PAW DFT on slabs in the DFT code, with no zero-point terms. A learned potential proposed the structures, r²SCAN+rVV10 converged them, and any other method is a single point on those. This sort of step missed our check against measurements. Against 4 measured apparent activation energies, of silanes with silica's OH and of water with Al–CH₃, with zero-point terms added, r²SCAN+rVV10 was off by 0.27 eV on average (31% of their mean size), and too low in 2. On the same structures the error was 0.26 eV (30%) in HSE06-D3(BJ), 0.28 eV (33%) in rev-vdW-DF2, 0.48 eV (56%) in RPBE. Of 5 differences over 0.3 eV between those cases, r²SCAN+rVV10 had the right sign in 3, and was off by 0.45 eV (55%) on average. One reference was measured in supercritical CO₂, and one is our slope through two measured rates. No barrier of a metal precursor, or on a nitride, was checked. As a rough test of energies, one molecule's ligand exchanges in r²SCAN+rVV10 released this share of a whole cycle's measured heat, which includes the film's condensation: 72% for Al₂O₃. RPBE has no dispersion term, so can put a state that dispersion binds, as it does a large adsorbed molecule, far too high. The methods' agreement is therefore also counted without it."], "members": [{"member": "Cl", "note": "Its own record lists a doubt.", "r²SCAN+rVV10": 0.35, "HSE06-D3(BJ)": 0.39, "rev-vdW-DF2": 0.36, "RPBE": 0.87, "ωB97M-V": 0.39}, {"member": "Et", "note": "Its own record lists a doubt.", "r²SCAN+rVV10": 0.96, "HSE06-D3(BJ)": 1.09, "rev-vdW-DF2": 0.98, "RPBE": 1.08, "ωB97M-V": 1.18}, {"member": "Me", "note": "Its own record lists a doubt.", "r²SCAN+rVV10": 1.21, "HSE06-D3(BJ)": 1.34, "rev-vdW-DF2": 1.2, "RPBE": 1.17, "ωB97M-V": 1.44}], "agreement": {"margin": 0.03, "all methods but RPBE": {"on_each_member's_sign": {"agree": 3, "disagree": 0}, "on_each_pair's_order": {"agree": 3, "disagree": 0}}, "all methods": {"on_each_member's_sign": {"agree": 3, "disagree": 0}, "on_each_pair's_order": {"agree": 3, "disagree": 0}}, "HSE06-D3(BJ) against r²SCAN+rVV10": {"on_each_member's_sign": {"agree": 3, "disagree": 0}, "on_each_pair's_order": {"agree": 3, "disagree": 0}, "mean_difference": 0.1, "mean_absolute_difference_as_percent_of_the_mean_size": 11.9, "mean_absolute_difference_in_changes_between_members_as_percent_of_their_mean_size": 10.5}, "rev-vdW-DF2 against r²SCAN+rVV10": {"on_each_member's_sign": {"agree": 3, "disagree": 0}, "on_each_pair's_order": {"agree": 3, "disagree": 0}, "mean_difference": 0.00667, "mean_absolute_difference_as_percent_of_the_mean_size": 1.6, "mean_absolute_difference_in_changes_between_members_as_percent_of_their_mean_size": 3.5}, "ωB97M-V against r²SCAN+rVV10": {"on_each_member's_sign": {"agree": 3, "disagree": 0}, "on_each_pair's_order": {"agree": 3, "disagree": 0}, "mean_difference": 0.163, "mean_absolute_difference_as_percent_of_the_mean_size": 19.4, "mean_absolute_difference_in_changes_between_members_as_percent_of_their_mean_size": 22.1}, "RPBE against r²SCAN+rVV10": {"on_each_member's_sign": {"agree": 3, "disagree": 0}, "on_each_pair's_order": {"agree": 3, "disagree": 0}, "mean_difference": 0.2, "mean_absolute_difference_as_percent_of_the_mean_size": 27.0, "mean_absolute_difference_in_changes_between_members_as_percent_of_their_mean_size": 65.1}}}, {"quantity": "the adsorption energy, in eV", "methods_and_checks": ["Plane-wave PAW DFT on slabs in the DFT code, with no zero-point terms. A learned potential proposed the structures, r²SCAN+rVV10 converged them, and any other method is a single point on those. This sort of step missed our check against measurements. Against 4 measured apparent activation energies, of silanes with silica's OH and of water with Al–CH₃, with zero-point terms added, r²SCAN+rVV10 was off by 0.27 eV on average (31% of their mean size), and too low in 2. On the same structures the error was 0.26 eV (30%) in HSE06-D3(BJ), 0.28 eV (33%) in rev-vdW-DF2, 0.48 eV (56%) in RPBE. Of 5 differences over 0.3 eV between those cases, r²SCAN+rVV10 had the right sign in 3, and was off by 0.45 eV (55%) on average. One reference was measured in supercritical CO₂, and one is our slope through two measured rates. No barrier of a metal precursor, or on a nitride, was checked. As a rough test of energies, one molecule's ligand exchanges in r²SCAN+rVV10 released this share of a whole cycle's measured heat, which includes the film's condensation: 72% for Al₂O₃. RPBE has no dispersion term, so can put a state that dispersion binds, as it does a large adsorbed molecule, far too high. The methods' agreement is therefore also counted without it."], "members": [{"member": "Cl", "note": "Its own record lists a doubt.", "r²SCAN+rVV10": -0.52, "HSE06-D3(BJ)": -0.52, "rev-vdW-DF2": -0.45, "RPBE": 0.01, "ωB97M-V": -0.5}, {"member": "Et", "note": "Its own record lists a doubt.", "r²SCAN+rVV10": -0.43, "HSE06-D3(BJ)": -0.42, "rev-vdW-DF2": -0.38, "RPBE": 0.02, "ωB97M-V": -0.42}, {"member": "Me", "note": "Its own record lists a doubt.", "r²SCAN+rVV10": -0.39, "HSE06-D3(BJ)": -0.38, "rev-vdW-DF2": -0.34, "RPBE": 0.02, "ωB97M-V": -0.38}], "agreement": {"margin": 0.03, "all methods but RPBE": {"on_each_member's_sign": {"agree": 3, "disagree": 0}, "on_each_pair's_order": {"agree": 3, "disagree": 0}}, "all methods": {"on_each_member's_sign": {"agree": 0, "disagree": 0, "too_close_to_tell": 3}, "on_each_pair's_order": {"agree": 0, "disagree": 0, "too_close_to_tell": 3}}, "HSE06-D3(BJ) against r²SCAN+rVV10": {"on_each_member's_sign": {"agree": 3, "disagree": 0}, "on_each_pair's_order": {"agree": 3, "disagree": 0}, "mean_difference": 0.00667, "mean_absolute_difference_as_percent_of_the_mean_size": 1.5, "mean_absolute_difference_in_changes_between_members_as_percent_of_their_mean_size": 7.7}, "rev-vdW-DF2 against r²SCAN+rVV10": {"on_each_member's_sign": {"agree": 3, "disagree": 0}, "on_each_pair's_order": {"agree": 3, "disagree": 0}, "mean_difference": 0.0567, "mean_absolute_difference_as_percent_of_the_mean_size": 12.7, "mean_absolute_difference_in_changes_between_members_as_percent_of_their_mean_size": 15.4}, "ωB97M-V against r²SCAN+rVV10": {"on_each_member's_sign": {"agree": 3, "disagree": 0}, "on_each_pair's_order": {"agree": 3, "disagree": 0}, "mean_difference": 0.0133, "mean_absolute_difference_as_percent_of_the_mean_size": 3.0, "mean_absolute_difference_in_changes_between_members_as_percent_of_their_mean_size": 7.7}, "RPBE against r²SCAN+rVV10": {"on_each_member's_sign": {"agree": 0, "disagree": 0, "too_close_to_tell": 3}, "on_each_pair's_order": {"agree": 0, "disagree": 0, "too_close_to_tell": 3}, "mean_difference": 0.463, "mean_absolute_difference_as_percent_of_the_mean_size": 103.7, "mean_absolute_difference_in_changes_between_members_as_percent_of_their_mean_size": 92.3}}}, {"quantity": "the reaction energy, in eV", "methods_and_checks": ["Plane-wave PAW DFT on slabs in the DFT code, with no zero-point terms. A learned potential proposed the structures, r²SCAN+rVV10 converged them, and any other method is a single point on those. This sort of step missed our check against measurements. Against 4 measured apparent activation energies, of silanes with silica's OH and of water with Al–CH₃, with zero-point terms added, r²SCAN+rVV10 was off by 0.27 eV on average (31% of their mean size), and too low in 2. On the same structures the error was 0.26 eV (30%) in HSE06-D3(BJ), 0.28 eV (33%) in rev-vdW-DF2, 0.48 eV (56%) in RPBE. Of 5 differences over 0.3 eV between those cases, r²SCAN+rVV10 had the right sign in 3, and was off by 0.45 eV (55%) on average. One reference was measured in supercritical CO₂, and one is our slope through two measured rates. No barrier of a metal precursor, or on a nitride, was checked. As a rough test of energies, one molecule's ligand exchanges in r²SCAN+rVV10 released this share of a whole cycle's measured heat, which includes the film's condensation: 72% for Al₂O₃. RPBE has no dispersion term, so can put a state that dispersion binds, as it does a large adsorbed molecule, far too high. The methods' agreement is therefore also counted without it."], "members": [{"member": "Cl", "note": "Its own record lists a doubt.", "r²SCAN+rVV10": 1.05, "HSE06-D3(BJ)": 1.11, "rev-vdW-DF2": 1.01, "RPBE": 1.03, "ωB97M-V": 1.04}, {"member": "Et", "note": "Its own record lists a doubt.", "r²SCAN+rVV10": -1.29, "HSE06-D3(BJ)": -1.24, "rev-vdW-DF2": -1.24, "RPBE": -1.39, "ωB97M-V": -1.23}, {"member": "Me", "note": "Its own record lists a doubt.", "r²SCAN+rVV10": -1.16, "HSE06-D3(BJ)": -1.1, "rev-vdW-DF2": -1.11, "RPBE": -1.06, "ωB97M-V": -1.1}], "agreement": {"margin": 0.03, "all methods but RPBE": {"on_each_member's_sign": {"agree": 3, "disagree": 0}, "on_each_pair's_order": {"agree": 3, "disagree": 0}}, "all methods": {"on_each_member's_sign": {"agree": 3, "disagree": 0}, "on_each_pair's_order": {"agree": 3, "disagree": 0}}, "HSE06-D3(BJ) against r²SCAN+rVV10": {"on_each_member's_sign": {"agree": 3, "disagree": 0}, "on_each_pair's_order": {"agree": 3, "disagree": 0}, "mean_difference": 0.0567, "mean_absolute_difference_as_percent_of_the_mean_size": 4.9, "mean_absolute_difference_in_changes_between_members_as_percent_of_their_mean_size": 0.4}, "rev-vdW-DF2 against r²SCAN+rVV10": {"on_each_member's_sign": {"agree": 3, "disagree": 0}, "on_each_pair's_order": {"agree": 3, "disagree": 0}, "mean_difference": 0.02, "mean_absolute_difference_as_percent_of_the_mean_size": 4.0, "mean_absolute_difference_in_changes_between_members_as_percent_of_their_mean_size": 3.8}, "ωB97M-V against r²SCAN+rVV10": {"on_each_member's_sign": {"agree": 3, "disagree": 0}, "on_each_pair's_order": {"agree": 3, "disagree": 0}, "mean_difference": 0.0367, "mean_absolute_difference_as_percent_of_the_mean_size": 3.7, "mean_absolute_difference_in_changes_between_members_as_percent_of_their_mean_size": 3.0}, "RPBE against r²SCAN+rVV10": {"on_each_member's_sign": {"agree": 3, "disagree": 0}, "on_each_pair's_order": {"agree": 3, "disagree": 0}, "mean_difference": -0.00667, "mean_absolute_difference_as_percent_of_the_mean_size": 6.3, "mean_absolute_difference_in_changes_between_members_as_percent_of_their_mean_size": 8.5}}}]}